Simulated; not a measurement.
{"formula": "Y3Pd2Ga9", "space_group": "Immm", "property": "optical response and colour of a metal", "method": {"name": "r²SCAN", "program": "dft", "known_error": "In our tests on 21 metals, its reflectance near 633 nm missed the measured one by 4 percentage points in the median, but by 19 to 28 in copper, TiN and AuAl₂, and in an earlier test by 38 in VN."}, "notes": ["The spectrum is that of independent particles, without local fields or spin–orbit coupling. The free electrons' damping isn't calculated, but taken as 0.1 eV. The transitions between bands are smeared by 0.1 eV, and their lifetimes, which would smooth peaks and dips, are left out.", "A reflectance is a flat surface's at normal incidence, and the colour is that of its mirror reflection in daylight. They and ε are means over polarisations. The film is free-standing and has that mean ε, and the sunlight is AM1.5G. The sphere is far smaller than the wavelength, and a value for a range is a mean over photon energy.", "The lowest plasmon is taken as the first energy at which ε₁ rises through zero with an ε₂ under 2, or under 5 if that zero is sharp. The strongest peak of energy loss can lie far higher. Over 8 eV ε₁ often grazes zero, so the plasmon can be many eV wide, and another zero could have counted. Its energy hasn't been tested against measurement."], "structure": {"cell": {"a": 4.244, "b": 9.478, "c": 12.505}, "sites": [["Y", "2a", 0, 0, 0], ["Y", "4i", 0, 0, 0.3038], ["Pd", "4h", 0, 0.1922, 0.5], ["Ga", "2d", 0.5, 0, 0.5], ["Ga", "8l", 0, 0.2806, 0.1373], ["Ga", "8l", 0, 0.3674, 0.3425]], "relaxed_in": "r²SCAN", "starting_structure": "a calculated one, made by putting other elements into a structure from the Materials Project or the Crystallography Open Database and relaxing it with the learned potential PET-OMat"}, "values": {"unscreened_plasma_energy_of_free_electrons_eV": 2.89, "least_unscreened_plasma_energy_over_polarisations_eV": 2.69, "polarisation_of_plasmon_and_onset": "along a", "lowest_plasmon_eV": 14.49, "interband_onset_eV": null, "reflectance_percent": {"450 nm": 58, "550 nm": 61, "633 nm": 63, "650 nm": 63}, "permittivity_at_633_nm": {"ε1": 0.63, "ε2": 34}, "interband_ε2": {"0.5 eV": 65, "0.75 eV": 42, "1 eV": 32, "1.25 eV": 36, "1.5 eV": 33, "2 eV": 33, "3 eV": 17, "5 eV": 8.5}, "colour_CIELAB": {"L*": 83, "a*": 0, "b*": 3, "C*": 3}, "sunlight_absorbed_by_an_opaque_piece_percent": 40, "daylight_through_a_10_nm_film_percent": 15, "width_of_hyperbolic_range_eV": 0.0, "absorption_of_a_small_sphere_in_water_um2_per_um3": {"400 to 700 nm": 12, "700 to 1350 nm": 3.4}, "mean_interband_ε2_from_800_to_2500_nm": 39}, "ground_state": {"method": "r²SCAN", "program": "dft", "energy_above_hull_meV_per_atom": 0, "magnetic_order": "none"}, "notes_on_the_results": {"notes": ["The free electrons' plasma energy is 2.89 eV (3.2 along a, 2.7 along b and 2.8 along c). The plasmon is given for light polarised along a, where the crystal conducts best. That polarisation's ε₁ first rises through zero at 0.93 eV, but with an ε₂ of 29 that is too damped to count as a plasmon. The lowest zero that is sharp, or has little loss, is the plasmon at 14.49 eV.", "For light polarised along a, the ε₂ of the transitions between bands is already over 1 at 0.3 eV, the lowest energy that is looked at, so no onset is given. A clear window, in which it stays under 1 just above the plasmon, is looked for only where the plasmon lies under 5 eV.", "At 633 nm, by axis, ε is 1.9 + 29i along a, −12 + 30i along b and 12 + 43i along c. Depending on the polarisation, it reflects 59% along a, 68% along b and 62% along c, a contrast of 9 points.", "The absorption of a small sphere of it in water has no strong, clear peak between 0.5 and 5 eV, but rises to 63 μm² per μm³ by 5 eV. The sphere's plasmon needs ε₁ near −3.5 and a small ε₂.", "From 1.68 eV to 2.33 eV, ε₁ is negative for one polarisation and positive for another, and that is the widest of several such stretches. But to count as hyperbolic it has to be larger in size than ε₂ in both, and no such range is 0.05 eV wide. Within that stretch it comes nearest at 1.91 eV, where ε is 2.7 + 31i along a, −12 + 33i along b and 15 + 41i along c."]}, "run_times": {"this_property": ["r²SCAN single point with independent-particle optics (14 atoms, 288 k-points, 144-point k-mesh for the optics, 193 bands, k·p interpolation between the k-points): 4.3 min on 4 vCPUs (AMD EPYC)."]}}